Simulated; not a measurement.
{"formula": "Sc3IrAl3Si2", "space_group": "P-62m", "property": "orbital make-up of the electronic states", "method": {"name": "r²SCAN, with Löwdin's projections of the states", "program": "our DFT code", "known_error": "In our tests on 61 crystals, our DFT code and VASP agreed within 0.05 eV on a centre and 1 point on a share nine times in ten, but another choice of orbitals often changes a share by 10 to 60% of itself, and typically moves a centre by 0.1 eV, or by 0.3 for an early metal's d and 0.7 for a metal's p."}, "notes": ["Our DFT code projects the states on free atoms' orbitals, made orthogonal by Löwdin's method, and our own script averages over energy, so counts and shares are approximate.", "A shell's centre is the mean energy of the middle 80% of its filled states, over all its element's atoms, and its marks are the means around their 10% and 90% points. Its count includes its share of the bonds, so a formally empty shell has one too.", "Energies are from the Fermi level, and states are counted down to −12 eV, or −17 for Sc 3d, Al 3p and Si 3p. A shell may have gaps between its marks, so its centre is a mean and needn't be a level. Weight in a distant band can pull a mark far out, and the centre too.", "Densities of states are of both spins, and are converged to about 5%, except beside narrow peaks and in dips. Those at the Fermi level are averaged over about 0.1 eV, so beside a steep edge they take in its tail.", "The rest of the states lies in shells that aren't named, such as most elements' outer s, or in no orbital, as between the atoms. Most metals' empty p shells aren't projected on, so their neighbours' counts and shares take in part of that weight.", "The d shell of Sc is wide enough to take in part of the neighbours' states, so its weight in the filled states and at the Fermi level can be too high.", "These states are calculated without spin–orbit coupling, which would split Ir 5d."], "values": {"filled_shells": {"Sc 3d": {"electrons_per_atom": 1.9, "centre_eV": -2.49, "lower_mark_eV": -6.2, "upper_mark_eV": -0.5}, "Ir 5d": {"electrons_per_atom": 8.2, "centre_eV": -3.47, "lower_mark_eV": -5.1, "upper_mark_eV": -2.0}, "Al 3p": {"electrons_per_atom": 2.3, "centre_eV": -4.17, "lower_mark_eV": -8.8, "upper_mark_eV": -1.2}, "Si 3p": {"electrons_per_atom": 3.2, "centre_eV": -3.41, "lower_mark_eV": -6.4, "upper_mark_eV": -1.6}}, "states_at_the_fermi_level_per_eV_per_atom": 0.28, "mean_states_per_eV_per_atom_in_ranges_from_the_fermi_level": {"−1.5 to 0 eV": 0.34, "−0.3 to 0 eV": 0.23, "0 to 0.3 eV": 0.35, "0 to 1.5 eV": 0.6}, "shares_at_the_fermi_level_percent": {"Sc 3d": 61, "Al 3p": 16, "Ir 5d": 9, "Si 3p": 5, "the rest": 9}, "states_at_the_fermi_level_per_eV_per_atom_of_its_element": {"Sc 3d": 0.5, "Ir 5d": 0.22, "Al 3p": 0.13, "Si 3p": 0.065}}, "structure": {"cell": {"a": 6.604, "c": 4.063}, "sites": [["Sc", "3f", 0.4179, 0, 0], ["Ir", "1a", 0, 0, 0], ["Al", "3g", 0.7608, 0, 0.5], ["Si", "2d", "1/3", "2/3", 0.5]], "relaxed_in": "r²SCAN", "starting_structure": "a calculated one from the Alexandria database"}, "ground_state": {"method": "r²SCAN", "program": "our DFT code", "energy_above_hull_meV_per_atom": 0, "magnetic_order": "none"}, "notes_on_the_results": {"notes": ["Within 1.5 eV of the Fermi level the density of states, per eV and atom and averaged over about 0.1 eV, is highest (0.96) at +0.85 eV. Within 1.5 eV of the Fermi level it is lowest (0.17) at −0.70 eV."]}, "run_times": {"this_property": ["Our DFT code, r²SCAN single point with density of states (9 atoms, 324 k-points, 2,304-point k-mesh for the density of states): 20 s on 16 vCPUs (AMD EPYC)."]}}